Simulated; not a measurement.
{"property": "adsorption energy", "adsorbate": "HCl", "adsorbate_name": "hydrogen chloride", "adsorbate_formula": "HCl", "surface": "bare MgO(100)", "series": ["Adsorption of the hydrides of Si, P, S and Cl on bare MgO(100), changing the element", "Adsorption of the hydrogen halides on bare MgO(100), changing the halogen", "Adsorption of chlorinating gases on bare MgO(100), changing the gas", "Adsorption of HCl on bare oxides, changing the oxide"], "definition": "The energy of the slab with one adsorbate, less those of the relaxed clean slab and the free adsorbate, so that a negative one means binding. It has no zero-point, thermal or spin–orbit term.", "method": "Plane-wave PAW DFT, with a dipole correction and Gaussian smearing of 0.01 eV, extrapolated to none. r²SCAN+rVV10 relaxed the slabs at a cutoff of 570 eV with the Γ point. rev-vdW-DF2, RPBE-D3, HSE06-D3 and ωB97M-V are self-consistent single points on those structures, at 510 eV (570 for ωB97M-V). D3 is the dftd3 library's, with zero damping for RPBE and Becke–Johnson damping for HSE06. The free adsorbate is in a box, at Γ. The DFT code's cutoffs are the middle of a smooth edge, and its single points have its search for lower electronic states. The slab's runs have no spin, and that with the adsorbate was tested for a magnetic state.", "slab": "The slab was cut from the bulk crystal, with 3 planes, of which the lowest is held. Its back is bare and relaxed. Its cell has 48 Mg and 48 O, and one adsorbate on one side, which is 0.71 per nm².", "search": "The learned potential PET-MAD with D3 proposed poses from 80 starts and 24 further moves, and a second search proposed other sites for a product. DFT took a few steps in 19 trials, and went on to relax 12. The search was for the whole molecule, and didn't look for its reactions, whose products may lie much lower. Starts were put in contact, so a barrier may lie between the gas and a structure here.", "known_errors": "Against 25 measured energies of small molecules on bare MgO, TiO₂ and ZnO, r²SCAN+rVV10 passed our check. It missed them by 0.12 eV on average (20% of their mean), always binding too strongly, and changes between like cases by 0.08 eV (23%). The other methods' errors in the energies were 9% in rev-vdW-DF2, 17% in RPBE-D3, 24% in HSE06-D3 and 19% in ωB97M-V. None of those adsorbates split or took the slab's atoms, so this case counts as unchecked. In 76 adsorptions of molecules on silicon and, less often, its oxide and nitride, mostly weak ones, the mean differences from our values corrected to CCSD(T) were 8% (0.05 eV) for r²SCAN+rVV10, 10% for rev-vdW-DF2, 12% for ωB97M-V, 15% for RPBE-D3 and 17% for HSE06-D3. In 70 random cases, two searches that were at least as thorough as this one differed by over 0.05 eV in five (by up to 1.2 eV, or about 50%), and in a sixth only one of them found a minimum with the molecule whole. So a lower structure is missed in a few per cent or more. In 25 cases, 1.3 to 2 times the area moved the energy by 0.02 eV on average (1%), and 0.19 at most. In 27 cases on nine crystalline faces, a slab half as thick again moved it by 0.01 eV on average (1%) and 0.08 at most, but on rutile TiO₂(110) the thickness moved it by up to 0.3 eV (12%).", "outcome": "No start stayed whole when DFT relaxed it, even one that began with no bond to the surface, so there is no value for the whole adsorbate. The rest is for the lowest product of those starts or of the same at other sites, which needn't be the lowest that there is.", "energy_of_that_product_eV": {"r²SCAN+rVV10": -1.37, "rev-vdW-DF2": -1.15, "RPBE-D3": -1.3, "HSE06-D3": -1.49, "ωB97M-V": -1.3}, "agreement": "The 5 functionals agree on the sign. They span 0.34 eV, or 25% of r²SCAN+rVV10's value.", "in_r²SCAN+rVV10": {"geometry": {"about": "A bond here is a distance within 0.4 Å of the sum of two covalent radii, or 0.3 Å with H.", "binding": "It is split into Cl (bonded to the surface's Mg) and H (bonded to the surface's O). Within the adsorbate 1 Cl–H bond opened.", "bonds_to_the_surface": {"adsorbate H to surface O (which had bonds to 5 Mg)": {"ang": [1.01], "bond_index_ICOBI": [0.67]}, "adsorbate Cl to surface Mg (which had bonds to 5 O)": {"ang": [2.48], "bond_index_ICOBI": [0.16]}}, "hydrogen_bonds_ang": [{"surface O–H···Cl": 1.92}], "height_of_its_lowest_Cl_over_the_outermost_Mg_and_O_ang": 2.52, "largest_move_in_the_slab_but_for_H_ang": {"Mg": 0.23}, "shortest_distance_to_its_periodic_images_ang": 11.11}, "rVV10's_term_within_the_whole_eV": -0.11, "bader_charges_e": {"net_on_the_adsorbate's_atoms": -0.25, "at_its_closest_bonds_before_and_after": {"adsorbate H": [0.29, 0.58], "surface O (which had bonds to 5 Mg)": [-1.74, -1.57], "adsorbate Cl": [-0.29, -0.83], "surface Mg (which had bonds to 5 O)": [1.74, 1.75]}}, "dipole_of_the_free_adsorbate_debye": 1.12, "shift_of_the_vacuum_level_on_adsorption_eV": 0.89, "structure": {"about": "In Å, from the slab's nearest atom, with z along the outward normal.", "cell_ang": [[11.866, 0.0, 0.0], [0.0, 11.866, 0.0], [0.0, 0.0, 21.0]], "adsorbate": ["Cl -1.10 -1.10 2.42", "H -0.21 -0.21 0.96"], "nearest_atoms_of_the_slab": ["O 0.00 0.00 0.00", "Mg -1.66 -1.66 0.07", "Mg 1.46 -1.63 -0.12", "Mg -1.63 1.46 -0.12", "Mg 1.48 1.48 -0.12", "O -0.06 -3.05 -0.12", "O -3.05 -0.06 -0.12", "Mg -0.09 -0.09 -2.24", "O 2.89 -0.08 -0.08", "O -0.08 2.89 -0.08", "O -1.55 -1.55 -2.18", "O -3.08 -3.08 -0.10", "O -1.55 1.40 -2.19", "O 1.40 -1.55 -2.19", "O 1.40 1.40 -2.19"]}}, "orbital_levels_from_the_vacuum_eV": {"about": "A thin slab's edges differ from a thick crystal's, and may be those of either face. An empty level within 1.2 eV of the vacuum is left out.", "r²SCAN+rVV10": {"clean_slab_over_the_whole_zone": {"highest_filled": -5.45, "lowest_empty": -1.36}, "free_adsorbate": {"highest_filled": -8.34}, "with_the_adsorbate_on_the_mesh": {"highest_filled": -6.33, "lowest_empty": -2.16, "shares_of_those_on_the_adsorbate": [0.08, 0.01]}}, "HSE06": {"clean_slab_over_the_whole_zone": {"highest_filled": -6.1, "lowest_empty": -1.22}, "free_adsorbate": {"highest_filled": -9.09}, "with_the_adsorbate_on_the_mesh": {"highest_filled": -6.98, "lowest_empty": -2.05, "shares_of_those_on_the_adsorbate": [0.58, 0.01]}}}, "runs_below": "They are those on the slab with its adsorbate, and any that ran out of memory. The references' had like inputs, and are left out with their warnings. The first steps were stopped after six on purpose, which the DFT code can call a failure.", "run_times": ["search for poses with the learned potential PET-MAD-S 1.6.0 and D3 (98 atoms): 594 s on 16 vCPUs (AMD EPYC).", "r²SCAN+rVV10 first steps from several poses in the DFT code, 6 runs (98 atoms): 73 to 215 s each on 8 vCPUs (AMD EPYC).", "r²SCAN+rVV10 relaxation, 12 runs (98 atoms): 34 to 419 s each on 8 vCPUs (AMD EPYC).", "relaxations with a learned potential, and not DFT (98 atoms): 13 s on one shared H100.", "r²SCAN+rVV10 single point (98 atoms): 162 s on 8 vCPUs (AMD EPYC).", "rev-vdW-DF2 and RPBE single points (98 atoms): 31 s on 8 vCPUs (AMD EPYC).", "HSE06 single point (98 atoms): 13 s on one H200.", "ωB97M-V single point (98 atoms): 21 s on one H200."]}